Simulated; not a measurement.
{"film": "amorphous In–Ga–Zn oxide (In:Ga:Zn = 2:3:1)", "defect": "one added H", "method": "Plane-wave PAW DFT in VASP 6.6.1, with the potentials In_d, Ga_d_GW, Zn, O and H, at 450 eV, in a periodic amorphous cell of about 72 metal atoms, made self-consistent at the one k-point (¼, ¼, ¼). Each run begins with a rough one in PBEsol, which in a charged cell gives a BRMIX warning, as it starts from neutral atoms. Every run is a single point at a structure that r²SCAN relaxed in our DFT code, in a cell that a learned potential had quenched. A defect's structure is a minimum from a search about one site. It needn't be the lowest there, nor its charge the stable one. The cell has one defect for about 100 O, and a uniform background cancels any charge. Its O are matched to the perfect film's by the least movement, which also names any vacant site, and a distance from the defect is from the nearest of that site and its H. r²SCAN and LAK are meta-GGAs, and HSE06 is a screened hybrid. A shift is a core electron's binding energy, as XPS sees it, less its element's mean in the perfect cell. An initial-state shift has no hole, and is that of the depth of r²SCAN's 1s level, for the metals too. A shift with the hole comes from the cost in total energy of taking an electron from one atom's O 1s, In 3d, Ga 2p or Zn 2p shell and out of the cell, while the valence electrons relax, without spin, and the atoms and the other core electrons are held. That cost less the 1s level's depth is set against its mean over eight O, or two atoms of that metal, drawn at random from the perfect cell, and the difference is added to the initial-state shift. A defect's cell is aligned with the perfect one on the levels of the half of the atoms that lie furthest from the defect. The atoms described are any hydroxyl's O, the nearest metal to any H on metal and, where electrons are trapped, the nearby metal or pair of metals whose spheres gain most s electrons in r²SCAN. Beside an H, those must also match the metals that hold the electrons in our DFT code. If that leaves no O or no metal, the most changed one is added, which is that within 4 Å whose 1s level the defect moves most, up or down. In, Ga and Zn count as bonded to O within 2.65, 2.35 and 2.5 Å, and to H within 2.45, 2.2 and 2.25, and H to O within 1.3.", "film's_making": "The film is modelled by 8 cubic, periodic and stoichiometric cells of 174 atoms, with no surface and no hydrogen of their own. A learned potential cooled each from a melt, at 10 K/ps from 1,900 to 700 K, at no pressure. r²SCAN relaxed the cells to zero pressure, though a cube keeps a shear stress of about 1 GPa, and aged them: it put a vacancy (neutral, and +2) or a proton at each O, or a hydride beside each metal atom, relaxed, undid that and relaxed again, and kept any form that was over 0.04 eV lower with no O–O or metal–metal bond. A wider search can still find lower ones. A sputtered or ALD film isn't made so, and its structure may differ.", "known_errors": "An initial-state shift can have the wrong sign beside a defect: in our first 450 or so defects, r²SCAN's hole added 0.4 to 1.0 eV at a hydroxyl, and took 0.3 to 1.0 eV from a metal with trapped electrons, 0.2 ± 0.1 from a hydride's metal and 0.1 ± 0.2 from an O beside a vacancy. Beside a charged defect that was alone, with no free carriers, the shifts would be roughly 0.2 eV higher for each positive charge and lower for each negative one, which can be 100% of them, and that isn't added. The few drawn atoms leave the zero of the shifts with a hole unsure by about 0.04 eV, or 8% of a shift of 0.5 eV. In five defects' cells, a cutoff of 600 eV or four k-points moved r²SCAN's shifts by at most 0.01 eV, or 2% of their mean size. Between gases, such shifts were within about 5% of those of PySCF with all electrons, though each metal had only two or three gases. No larger cell was tried, and no second code has repeated a film.", "lab_check": "Against hydroxyls' measured O 1s shifts in eight crystalline hydroxides and oxyhydroxides, r²SCAN's were 14% (0.16 eV) off on average, mostly too small, which passes our bar of 25%. LAK's and HSE06's were 12% off. In amorphous InGaZnO₄, ZnGa₂O₄ and ZnAl₂O₄, seven separations of O 1s from a metal's line, less the same in that metal's own oxide, were 92% (0.23 eV) off in r²SCAN, which misses that bar, though the sources themselves scatter by 0.1 to 0.3 eV. The shifts of metal–metal bonds in GaSe and InSe had the right sign and were 33% too small, but are too few for a test. No shift at a vacancy or a hydride was checked.", "series": "XPS shifts: added H atoms in amorphous In–Ga–Zn oxide (In:Ga:Zn = 2:3:1)", "cell": {"name": "cell 2, site 93", "atoms_with_no_defect": "In24 Ga36 Zn12 O102", "side_Å": 12.98, "film's_density_g/cm³": 5.81}, "charge": "−1", "hydrogen_is": "H on metal", "atoms_within_4_Å_of_the_defect_or_described_below,_by_their_numbers_in_this_cell,_xyz_in_Å": "H 174: 0.00 0.00 0.00; Ga 47: 0.89 1.31 0.26; Zn 66: -0.13 -1.50 -0.86; O 121: -2.18 -0.50 1.02; Ga 36: 1.19 -1.05 1.91; O 76: 0.59 -2.34 0.80; O 142: 0.34 0.48 2.51; O 159: 2.48 -0.29 0.74; O 86: -0.55 2.45 0.71; O 93: 1.40 1.67 -1.46; O 111: -1.19 0.39 -2.36; O 131: 1.18 -1.15 -2.30; Ga 49: 0.57 0.51 -2.89; In 18: -1.62 1.36 2.15; O 89: -1.70 -2.56 -1.16; O 94: 2.26 2.24 1.27; Ga 40: -2.21 1.87 -2.19; Ga 27: -3.66 0.14 0.05; Ga 38: -2.31 -1.94 2.17; O 95: -3.43 1.77 -0.80", "about_this_form": ["This form came from a search for H on metal, which usually isn't the lowest at this charge: in r²SCAN a hydroxyl beside a metal–metal bond is often lower.", "The film doesn't go back once this defect is undone, so its changes include a lasting rearrangement."], "atoms": [{"line": "O 1s of atom 159", "is": "the most changed O within 4 Å", "neighbours_(and_how_many_O_each_metal_has)": "Ga at 1.90 Å (4 O), Ga at 1.93 Å (5 O), Ga at 1.94 Å (5 O), Ga at 2.31 Å (4 O)", "from_the_defect_Å": 2.61, "in_the_perfect_film": "Ga at 1.88 Å (5 O), Ga at 1.90 Å (5 O), Ga at 2.02 Å (5 O)", "moved_from_there_Å": 0.2, "initial-state_shift_in_r²SCAN_eV": 0.05, "of_which_the_change_from_the_perfect_film_eV": 0.78, "shift_with_the_hole_eV": {"r²SCAN": 0.2, "LAK": 0.19, "HSE06": 0.18}}, {"line": "Ga 2p of atom 47", "is": "the nearest metal to an H on metal", "neighbours": "O at 1.83, 1.89, 1.94 and 2.31 Å; H at 1.61 Å; nearest metal Ga at 2.90 Å", "from_the_defect_Å": 1.61, "in_the_perfect_film": "O at 1.85, 1.90, 1.92, 1.96 and 2.02 Å; nearest metal Ga at 2.90 Å", "moved_from_there_Å": 0.35, "initial-state_shift_in_r²SCAN_eV": -0.25, "of_which_the_change_from_the_perfect_film_eV": 0.23, "shift_with_the_hole_eV": {"r²SCAN": -0.42, "LAK": -0.44, "HSE06": -0.47}}], "other_atoms_within_4_Å": {"columns": "the atom (and its neighbours), its distance from the defect in Å, its initial-state shift in r²SCAN, and the change in that from the perfect film, in eV", "rows": ["Zn 66 (3 O and 1 H, was 4 O) 1.74 -0.40 -0.10", "O 121 (InGa2) 2.45 0.05 -0.09", "Ga 36 (4 O) 2.49 0.05 0.14", "O 76 (InGaZn) 2.54 -0.48 -0.21", "O 142 (InGaZn, was InGa2) 2.58 -0.13 0.04", "O 86 (In2Ga) 2.61 -0.42 0.25", "O 93 (InGa2) 2.62 -0.60 0.12", "O 111 (Ga2, was Ga2Zn) 2.67 -0.87 -0.31", "O 131 (Ga2Zn) 2.83 -0.61 -0.05", "Ga 49 (5 O) 2.99 -0.53 -0.08", "In 18 (6 O) 3.02 -0.10 -0.06", "O 89 (InGaZn) 3.29 -0.62 -0.05", "O 94 (Ga2Zn2) 3.43 0.24 0.15", "Ga 40 (4 O) 3.63 -0.35 -0.11", "Ga 27 (5 O, was 4 O) 3.66 0.27 0.08", "Ga 38 (4 O) 3.72 0.17 -0.09", "O 95 (Ga2Zn) 3.95 -0.23 -0.10"]}, "initial-state_shifts_in_r²SCAN_of_the_cell's_102_O": {"mean_change_from_the_perfect_film_of_the_11_within_4_Å_eV": 0.05, "greatest_eV": {"here": 1.02, "at_the_same_sites_in_the_perfect_film": 1.0}, "number_over_+0.8_eV": {"here": 1, "at_the_same_sites_in_the_perfect_film": 1}}, "rough_addition_to_the_shifts_beside_the_defect_if_it_were_alone,_with_no_background_or_free_carriers,_as_a_point_charge_in_the_film's_calculated_static_permittivity_eV": -0.2, "mean_seconds_for_one_hole_on_16_vCPUs,_with_the_last_two_starting_from_r²SCAN's_orbitals": {"the start in PBEsol": 264, "r²SCAN": 448, "LAK": 599, "HSE06": 3032}, "run_times": ["r²SCAN ground state, with core levels and field gradients, in VASP, 2 runs (174 to 175 atoms): 697 to 945 s each on 16 vCPUs (AMD EPYC).", "single points with a core hole in r²SCAN, then LAK, then HSE06, in VASP, 2 runs (175 atoms): 3,310 to 5,379 s each on 16 vCPUs (AMD EPYC, Intel Xeon).", "LAK ground state, with core levels and field gradients, in VASP (175 atoms): 698 s on 16 vCPUs (AMD EPYC).", "HSE06 ground state, with core levels and field gradients, in VASP (175 atoms): 2,610 s on 16 vCPUs (Intel Xeon)."]}